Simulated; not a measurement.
{"formula": "C10H10ClNO3", "space_group": "P2_1", "property": "band gap under pressure", "method": {"name": "r²SCAN+rVV10, from cells of slightly less and more volume with the shape and atoms relaxed, at 0 K", "program": "dft", "known_error": "In our tests of r²SCAN on nine mostly stiff crystals without moments, the gap's dE/d ln V was on average 1.0 eV from the measured one and its dE/dP 7 meV per GPa, though a soft crystal's error per GPa can be many times that."}, "notes": ["Its molecules, chains or layers are only weakly bound to one another, so the modulus, and any slope per GPa, is rough.", "The remaining notes are on the crystal's structure and ground state.", "In a crystal of molecules, the gap in r²SCAN+rVV10 was typically 35 to 45% narrower than by G₀W₀ in our tests."], "values": {"gap_slope_with_pressure_meV_per_GPa": -88.8, "gap_slope_with_log_volume_eV": 1.21, "least_direct_gap_slope_with_log_volume_eV": 1.16, "hydrostatic_bulk_modulus_GPa": 13.6}, "structure": {"cell": {"a": 5.64, "b": 7.976, "c": 10.364, "beta": 89.81}, "sites": [["C", "2a", -0.0031, -0.0058, 0.4316], ["C", "2a", 0.0676, 0.2817, 0.8528], ["C", "2a", 0.0562, 0.0791, 0.3185], ["C", "2a", 0.1467, 0, 0.5375], ["C", "2a", 0.1632, 0.7174, 0.8536], ["C", "2a", 0.2327, 0.4303, 0.8299], ["C", "2a", 0.2699, 0.1666, 0.3098], ["C", "2a", 0.3419, 0.4983, 0.9549], ["C", "2a", 0.3573, 0.0895, 0.5282], ["C", "2a", 0.4212, 0.1718, 0.4151], ["H", "2a", -0.0248, 0.7209, 0.239], ["H", "2a", 0.0983, 0.8298, 0.1055], ["H", "2a", 0.0975, 0.9387, 0.627], ["H", "2a", 0.1689, 0.426, 0.5612], ["H", "2a", 0.1635, 0.0556, 0.9025], ["H", "2a", 0.2425, 0.458, 0.0399], ["H", "2a", 0.316, 0.2305, 0.221], ["H", "2a", 0.3716, 0.3978, 0.7603], ["H", "2a", 0.413, 0.7397, 0.59], ["H", "2a", 0.4718, 0.968, 0.0345], ["O", "2a", 0.0975, 0.8611, 0.8334], ["O", "2a", 0.1766, 0.1682, 0.9387], ["O", "2a", 0.3216, 0.6791, 0.9447], ["N", "2a", 0.1008, 0.5778, 0.7868], ["Cl", "2a", 0.4555, 0.6005, 0.3388]], "relaxed_in": "r²SCAN+rVV10", "starting_structure": "a measured one from the Crystallography Open Database"}, "ground_state": {"method": "r²SCAN+rVV10", "program": "dft", "energy_above_hull_meV_per_atom": 261, "band_gap_eV": 3.66, "magnetic_order": "none"}, "notes_on_the_results": {"notes": ["With 2% less and more volume (steps of 0.02 in ln V), and the shape and atoms relaxed, the pressure changes by +0.30 and −0.25 GPa, which is a bulk modulus of 13.6 GPa. Each 1% of volume changes a by 0.47%, b by 0.03% and c by 0.50%, and the angles too.", "The r²SCAN+rVV10 gap changes by −24 meV when squeezed and by +24 meV when stretched, so dE/d ln V is 1.21 eV and dE/dP is −88.8 meV per GPa.", "The least direct gap changes by −23 meV when squeezed and by +23 meV when stretched, so its dE/d ln V is 1.16 eV and its dE/dP is −85.1 meV per GPa.", "The remaining notes are on the crystal's structure and ground state.", "Its volume ends 8% smaller than in the measured structure from which it began. The calculation leaves out thermal and zero-point expansion."]}, "run_times": {"this_property": ["r²SCAN+rVV10 relaxation in a fixed cell, 9 runs (50 atoms, 90 k-points): from 31 s (2 steps) to 3.9 min (9 steps) on 16 vCPUs (Intel Xeon), summing to 15 min.", "r²SCAN+rVV10 single point with band energies, 3 runs (50 atoms, 24 k-points): from 14 s (bands at 32 k-points) to 54 s (bands at 60 k-points) on 16 vCPUs (Intel Xeon), summing to 84 s.", "Together these used 4.4 vCPU-hours."]}}